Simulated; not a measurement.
{"formula": "HfRh3", "space_group": "Pm-3m", "property": "relaxed structure and ground state", "method": {"name": "r²SCAN+D3", "program": "dft", "in_general": "The crystal is relaxed with density functional theory in a plane-wave PAW code, using r²SCAN+D3, with spin. That is r²SCAN, a meta-GGA functional, with the D3(BJ) correction for dispersion forces. DFT starts from a learned potential's guess (PET-MAD or PET-OMat) where that lies near the starting structure, and from the starting structure too where the guess goes far. A few collinear magnetic orders are tried wherever a moment survives, and the relaxation keeps the starting symmetry unless such an order lowers it. All this is at 0 K, for perfectly ordered crystals, without zero-point energy, spin–orbit coupling or a Hubbard U. D3 adds an attraction between pairs of atoms, whose strength goes by their elements and their numbers of neighbours. It is used with Becke–Johnson damping and without its three-body term. D4 has one, but its pair terms differ too, since they depend on charges and have other fitted numbers. In the binding between layers, chains or molecules, that difference outweighed the triples in about half of 38 crystals that we compared. For some elements the pairs' strength can change abruptly with the number of neighbours, which put steps of up to 75 meV per atom in the energies of their measured crystals as we scaled the cells. Such steps turned up with Cr, Mn, Fe, Co, Ni, Ge, Mo, Tc, Ru, Pd, In, Sn, W, Re, Tl and Pb, though seldom with some of them."}, "structure": {"cell": {"a": 3.899}, "sites": [["Hf", "1a", 0, 0, 0], ["Rh", "3c", 0, 0.5, 0.5]], "relaxed_in": "r²SCAN+D3", "starting_structure": "a measured one from the Crystallography Open Database", "before_relaxation": {"space_group": "Pm-3m", "cell": {"a": 3.911}, "sites": [["Hf", "1a", 0, 0, 0], ["Rh", "3c", 0, 0.5, 0.5]]}}, "values": {"volume_Å3_per_atom": 14.82, "density_g_per_cm3": 13.65, "formation_energy_eV_per_atom": -0.786, "band_gap_eV": 0.0, "magnetic_order": "none"}, "measured": ["Measured at an unlisted temperature: a = 3.911 Å (Transactions of the American Institute of Mining, Metallurgical and Petroleum Engineers 215, 976, 1959; COD 1537856). The relaxed volume is 0.9% smaller."], "notes_on_the_results": {"notes": ["Relaxed HfRh₃: space group Pm-3m, 4 atoms in the primitive cell, 14.82 Å³ per atom, 13.65 g/cm³", "Neighbours: Hf has 12 Rh at 2.76 Å [cuboctahedron]. Rh has 4 Hf at 2.76 Å and 8 Rh at 2.76 Å [cuboctahedron]. The shortest Hf–Hf distance is 3.90 Å.", "Formation energy: −0.786 eV per atom, from hcp Hf (space group P6_3/mmc) and fcc Rh (space group Fm-3m).", "Magnetism: no moments. No lower state came from starting with parallel or opposed spins.", "Band gap (r²SCAN+D3): none, so it is a metal. The density of states at the Fermi level, averaged over about 0.1 eV, is 0.79 per eV per atom."]}, "run_times": {"this_calculation": ["r²SCAN+D3 single point, 11 runs: from 2 s (4 atoms, 9×9×9 k-mesh, light settings) to 37 s (8 atoms, 432 k-points, spin-polarised, light settings) on 4 vCPUs, summing to 2.9 min.", "r²SCAN+D3 relaxation, 2 runs (4 atoms): 15 s (686 k-points, 5 steps) and 40 s (3,456 k-points, 4 steps) on 4 vCPUs (Intel Xeon).", "r²SCAN+D3 single point with band energies (4 atoms, 686 k-points, bands at 140 k-points): 4 s on 4 vCPUs (AMD EPYC).", "s-dftd3, D3 dispersion energies at several volumes (4 atoms): 1 s on 4 vCPUs (AMD EPYC).", "Together these used 16 vCPU-minutes."]}}